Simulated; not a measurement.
{"material": "amorphous Y₀.₆Ho₀.₄O₁.₅ on 4H-SiC", "family": "amorphous insulators on GaN and silicon carbide", "design": {"channel": "4H-SiC", "host": "Y", "guest": "Ho", "share": 0.4, "nitrogen": 0}, "what": "one cell of amorphous Y₀.₆Ho₀.₄O₁.₅", "formula": "Ho16Y24O60", "method": "Quenched from the melt with the learned potential PET-MAD, which also gave the vibrations, and relaxed with its cell in r²SCAN (our DFT code). The gap with vibrations is from one snapshot, so its difference from the gap at rest is noisy. A gap is at Γ. It passes over one filled level for every 20 anions, and up to as many empty ones that are spread over fewer than ten atoms. The optical permittivity is from r²SCAN in VASP.", "check_against_measurements": {"summary": "Barriers for holes were compared with 18 photoemission values from three groups, mostly of simple oxides on GaN. A change of insulator within one group's values was 0.63 eV off, against 1.03 eV for predicting no change, but among the metal oxides alone it was hardly better than predicting no change. Barriers for electrons failed the same check (1.6 eV off, no better than no change), and oxynitrides, the interface's own dipole and the other properties are unchecked.", "properties": {"barrier for holes": {"bar": "missed, with an error in a change of 0.63 eV, where 0.5 was allowed and predicting no change gives 1.03", "least_change_taken_as_resolved": "0.65 eV"}}, "failed": {"barrier for electrons": "an error in a change of 1.63 eV, against a bar of 0.50 and 1.60 for predicting no change"}}, "known_limit": "Against 12 measured cases on GaN and SiC, ten of this method's conduction edges were within about 0.8 eV, as often high as low. MgO's was about 3 eV too low, and that of an oxide of Al and Ti 1.5 eV too high. So a change in the barrier for electrons between insulators was no better than predicting none. Where our DFT code holds a lanthanide's 4f shell in the core, it uses pslibrary's PAW files with an added f projector. That projector was set by agreement with VASP, so a repeat in VASP isn't wholly independent.", "caveats": ["The learned potential treated Ho as Y. DFT has Ho with its 4f shell in the core, so the edges leave out any 4f levels.", "By our own rule, a cell is partly crystallised if its cations' strongest Bragg peak is over half a perfect crystal's. Glassy ones have 0.15 to 0.4 of it, and some lie between.", "The hybrid's gaps of these glasses can miss those of real films by about 2 eV either way. Silica's is 9.9 eV against a measured 8.9 (Afanas'ev and Stesmans, 2000), and MgO's barriers on GaN are 2.3 eV for holes and 0.1 for electrons, against a measured 1.2 and 2.8 (Supardan and colleagues, 2019)."], "quench_ps": 14.1, "partly_crystallised": true, "density_g_cm3": 6.475, "optical_permittivity_zz": 3.823, "gap_ev": {"r2scan": 4.106, "hse06": 5.089, "dielectric_dependent_pbe0": 5.923, "dielectric_dependent_pbe0_with_vibrations": 5.487}, "cations": {"Ho": {"anions_around": 6.375, "median_bond_angstrom": 2.292}, "Y": {"anions_around": 6.083, "median_bond_angstrom": 2.284}}, "largest_force_left_ev_angstrom": 0.02, "structure_from_learned_potential": {"lattice_angstrom": [[11.487, 0.0, 0.0], [0.0, 11.487, 0.0], [0.0, 0.0, 11.487]], "sites_fractional": [["O", 0.4394, 0.9338, 0.1735], ["Ho", 0.8613, 0.8529, 0.968], ["Y", 0.0104, 0.1718, 0.9638], ["O", 0.3112, 0.7976, 0.9565], ["Ho", 0.5217, 0.277, 0.2518], ["O", 0.0397, 0.7654, 0.9266], ["Y", 0.8665, 0.6596, 0.543], ["Ho", 0.0018, 0.3273, 0.6102], ["O", 0.0602, 0.5186, 0.9908], ["Y", 0.7191, 0.3692, 0.7483], ["Y", 0.6258, 0.0787, 0.4934], ["O", 0.7893, 0.7638, 0.8159], ["O", 0.4789, 0.6792, 0.275], ["O", 0.2627, 0.591, 0.1614], ["O", 0.8119, 0.6695, 0.0451], ["Y", 0.3527, 0.5641, 0.3474], ["O", 0.2645, 0.9054, 0.49], ["O", 0.8593, 0.2792, 0.0228], ["Y", 0.5963, 0.7371, 0.4108], ["O", 0.7428, 0.6031, 0.3756], ["O", 0.4021, 0.3029, 0.1036], ["Ho", 0.6919, 0.1107, 0.9408], ["O", 0.8254, 0.249, 0.6554], ["O", 0.4315, 0.3952, 0.3765], ["O", 0.6539, 0.4323, 0.5844], ["O", 0.1477, 0.0167, 0.9838], ["O", 0.2639, 0.7118, 0.725], ["O", 0.3512, 0.4661, 0.6525], ["O", 0.6076, 0.9997, 0.788], ["Y", 0.5144, 0.3856, 0.9622], ["Y", 0.8697, 0.9524, 0.3991], ["Y", 0.3768, 0.7564, 0.1385], ["O", 0.3338, 0.9692, 0.735], ["O", 0.0519, 0.9817, 0.3579], ["O", 0.2685, 0.1515, 0.4466], ["O", 0.5462, 0.9045, 0.5235], ["Y", 0.6713, 0.6329, 0.9192], ["O", 0.6655, 0.4687, 0.0267], ["Ho", 0.4605, 0.1259, 0.7546], ["Y", 0.2271, 0.4158, 0.0894], ["O", 0.1579, 0.3534, 0.252], ["O", 0.4481, 0.076, 0.9446], ["O", 0.0329, 0.1488, 0.5402], ["Y", 0.1972, 0.0642, 0.6082], ["Ho", 0.0878, 0.9671, 0.164], ["O", 0.5126, 0.103, 0.3361], ["Y", 0.0865, 0.6765, 0.0999], ["Y", 0.8306, 0.7038, 0.2357], ["Ho", 0.2109, 0.3439, 0.808], ["O", 0.4286, 0.6643, 0.5052], ["Y", 0.7608, 0.4201, 0.4269], ["Y", 0.3466, 0.0086, 0.341], ["O", 0.9668, 0.5679, 0.2098], ["Ho", 0.0994, 0.1885, 0.3454], ["O", 0.9873, 0.1278, 0.1668], ["O", 0.6788, 0.6917, 0.5842], ["Y", 0.9212, 0.0771, 0.694], ["Y", 0.621, 0.9885, 0.2015], ["O", 0.9517, 0.8328, 0.1462], ["O", 0.2947, 0.2141, 0.7004], ["O", 0.1988, 0.8147, 0.2274], ["O", 0.1594, 0.3833, 0.5063], ["Y", 0.9878, 0.6081, 0.8202], ["Ho", 0.3785, 0.6379, 0.8621], ["O", 0.1763, 0.6171, 0.419], ["O", 0.5116, 0.705, 0.9984], ["Ho", 0.3515, 0.3065, 0.5302], ["O", 0.2331, 0.0892, 0.2188], ["Y", 0.8214, 0.2194, 0.2116], ["Ho", 0.1878, 0.5697, 0.6084], ["Y", 0.386, 0.825, 0.6177], ["Ho", 0.1256, 0.8039, 0.404], ["Ho", 0.0519, 0.4677, 0.3546], ["Ho", 0.527, 0.5579, 0.6323], ["O", 0.5123, 0.1919, 0.5834], ["O", 0.0717, 0.9632, 0.7068], ["O", 0.9341, 0.7679, 0.4047], ["O", 0.0896, 0.4651, 0.7335], ["Ho", 0.861, 0.4682, 0.0385], ["O", 0.6494, 0.1591, 0.12], ["O", 0.0436, 0.2241, 0.7786], ["Y", 0.3044, 0.1279, 0.0489], ["O", 0.7528, 0.0858, 0.3378], ["O", 0.6744, 0.9292, 0.0194], ["O", 0.3318, 0.4597, 0.9218], ["O", 0.5544, 0.5151, 0.8153], ["Ho", 0.4981, 0.8919, 0.9214], ["O", 0.7157, 0.85, 0.3045], ["O", 0.5122, 0.7596, 0.7615], ["O", 0.6901, 0.3464, 0.2745], ["O", 0.9228, 0.4845, 0.5146], ["Y", 0.1759, 0.8778, 0.8409], ["O", 0.0213, 0.6792, 0.6472], ["O", 0.5957, 0.2558, 0.8463], ["Y", 0.6779, 0.8524, 0.6872], ["O", 0.8711, 0.043, 0.8901], ["O", 0.9281, 0.3117, 0.352], ["O", 0.8294, 0.501, 0.8433], ["O", 0.1843, 0.262, 0.9803], ["O", 0.793, 0.974, 0.5759]]}, "structure_after_r2scan": {"lattice_angstrom": [[11.146, -0.109, -0.228], [-0.109, 11.439, -0.338], [-0.228, -0.338, 11.547]], "sites_fractional": [["O", 0.4734, 0.8802, 0.2535], ["Ho", 0.8646, 0.8548, 0.9664], ["Y", 0.0039, 0.1659, 0.9697], ["O", 0.3191, 0.7996, 0.9526], ["Ho", 0.5165, 0.2712, 0.2557], ["O", 0.0406, 0.7607, 0.9228], ["Y", 0.8704, 0.6827, 0.5327], ["Ho", 0.9815, 0.3232, 0.5836], ["O", 0.0547, 0.5066, 0.9791], ["Y", 0.6825, 0.3487, 0.727], ["Y", 0.6468, 0.0996, 0.5121], ["O", 0.7879, 0.7572, 0.8127], ["O", 0.485, 0.6363, 0.2632], ["O", 0.2535, 0.5927, 0.1622], ["O", 0.8358, 0.6653, 0.0293], ["Y", 0.3493, 0.5453, 0.346], ["O", 0.2632, 0.9051, 0.4929], ["O", 0.8447, 0.265, 0.0291], ["Y", 0.5851, 0.7504, 0.3926], ["O", 0.7438, 0.6175, 0.3649], ["O", 0.4011, 0.3123, 0.1034], ["Ho", 0.6851, 0.1122, 0.9579], ["O", 0.7956, 0.2304, 0.6227], ["O", 0.436, 0.3854, 0.3923], ["O", 0.6472, 0.445, 0.5761], ["O", 0.1425, 0.0163, 0.9829], ["O", 0.2593, 0.7161, 0.7188], ["O", 0.3466, 0.4891, 0.6513], ["O", 0.6061, 0.9991, 0.7946], ["Y", 0.5094, 0.3969, 0.9683], ["Y", 0.8975, 0.9707, 0.4108], ["Y", 0.3868, 0.7379, 0.1383], ["O", 0.3301, 0.97, 0.7373], ["O", 0.082, 0.989, 0.3515], ["O", 0.2779, 0.1534, 0.4613], ["O", 0.5402, 0.9237, 0.5334], ["Y", 0.6753, 0.6272, 0.9106], ["O", 0.6667, 0.483, 0.0345], ["Ho", 0.4577, 0.123, 0.7657], ["Y", 0.2202, 0.419, 0.0851], ["O", 0.1705, 0.3639, 0.2553], ["O", 0.4548, 0.0653, 0.957], ["O", 0.0183, 0.1347, 0.5346], ["Y", 0.1922, 0.0623, 0.6077], ["Ho", 0.1016, 0.9711, 0.1624], ["O", 0.5255, 0.1122, 0.3522], ["Y", 0.0775, 0.6756, 0.0895], ["Y", 0.8309, 0.7084, 0.2278], ["Ho", 0.1859, 0.345, 0.8088], ["O", 0.4279, 0.6707, 0.4925], ["Y", 0.7473, 0.4437, 0.4218], ["Y", 0.3612, 0.0071, 0.3586], ["O", 0.9618, 0.5595, 0.2026], ["Ho", 0.1201, 0.2007, 0.3493], ["O", 0.0021, 0.1364, 0.1704], ["O", 0.6766, 0.7035, 0.5692], ["Y", 0.9154, 0.0805, 0.7008], ["Y", 0.633, 0.9855, 0.2189], ["O", 0.9564, 0.8387, 0.145], ["O", 0.291, 0.2201, 0.7096], ["O", 0.2072, 0.8153, 0.2112], ["O", 0.1547, 0.3685, 0.5013], ["Y", 0.9671, 0.6009, 0.8156], ["Ho", 0.3747, 0.6291, 0.8466], ["O", 0.1722, 0.6146, 0.4199], ["O", 0.5139, 0.697, 0.9897], ["Ho", 0.3589, 0.3137, 0.549], ["O", 0.2671, 0.0904, 0.2165], ["Y", 0.8256, 0.2199, 0.2216], ["Ho", 0.1699, 0.5709, 0.606], ["Y", 0.3847, 0.8269, 0.6151], ["Ho", 0.1401, 0.8003, 0.3814], ["Ho", 0.0458, 0.4714, 0.3482], ["Ho", 0.5299, 0.5783, 0.6264], ["O", 0.5292, 0.2136, 0.6184], ["O", 0.0666, 0.9669, 0.7077], ["O", 0.9502, 0.7787, 0.3988], ["O", 0.0711, 0.4613, 0.7183], ["Ho", 0.8571, 0.4575, 0.0282], ["O", 0.6435, 0.1528, 0.1361], ["O", 0.0206, 0.2316, 0.7785], ["Y", 0.3042, 0.1344, 0.0431], ["O", 0.7688, 0.0902, 0.3465], ["O", 0.6765, 0.9231, 0.0271], ["O", 0.3214, 0.4647, 0.9214], ["O", 0.5476, 0.5064, 0.8064], ["Ho", 0.502, 0.882, 0.9157], ["O", 0.7318, 0.8543, 0.3103], ["O", 0.5155, 0.7511, 0.7538], ["O", 0.6888, 0.3475, 0.2726], ["O", 0.9246, 0.4997, 0.5057], ["Y", 0.1724, 0.8687, 0.8325], ["O", 0.0136, 0.6847, 0.6598], ["O", 0.5881, 0.2529, 0.8653], ["Y", 0.6809, 0.8585, 0.6854], ["O", 0.8635, 0.0377, 0.8896], ["O", 0.9376, 0.3084, 0.3672], ["O", 0.811, 0.4799, 0.8368], ["O", 0.1781, 0.2605, 0.9739], ["O", 0.7971, 0.9667, 0.576]]}, "run_times": ["r²SCAN and HSE06 on the channel's crystal in our DFT code (8 atoms): 8 s on 16 vCPUs (Intel Xeon).", "melt, quench and vibrations of the glass with PET-MAD, 6 runs (100 atoms): 1,568 to 2,231 s each on 4 vCPUs (AMD EPYC).", "r²SCAN relaxation of the glass in our DFT code, 6 runs (100 atoms): 233 to 641 s each on 16 vCPUs (Intel Xeon).", "levels of the glass in our DFT code, once with HSE06 and twice with dielectric-dependent PBE0, 6 runs (100 atoms): 333 to 576 s each on 16 vCPUs (Intel Xeon).", "melt and quench of the insulator on the channel with PET-MAD, 10 runs (275 atoms): 631 to 1,515 s each on 16 vCPUs (AMD EPYC, Intel Xeon).", "r²SCAN relaxation of the stack in our DFT code, 10 runs (371 atoms): 283 to 717 s each on 16 vCPUs (Intel Xeon)."]}